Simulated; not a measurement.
{"series": "Ions by the loss of X from TaCl3X, in the gas", "what_changes": "the ligand X", "about": "These values are gathered from the members' own records, and the series may have further members that aren't given here. A pair of members is compared in the methods that have both. The methods disagree on it if two put it in opposite orders, each by more than any stated margin, and it's otherwise too close to tell if one is within that margin. Signs are counted likewise. A percentage is null where the mean size is within the margin. Agreement between methods doesn't show that they're right.", "quantities": [{"quantity": "the threshold at 0 K of dissociative attachment, with the electron on what is lost, in eV", "methods_and_checks": ["A threshold is the least energy that an electron has to bring for the parts at rest, with no barrier or resonance calculated, and a negative one means that the step gives out energy. Single points in PySCF, in a triple-zeta basis with diffuse functions (quadruple zeta for CCSD(T)), on ωB97X-D3(BJ) structures, with a shared spin–orbit shift and, unless the value is vertical, zero-point energy. A member may never have been made. Each ion has the lowest form that any start reached. Other isomers weren't searched for, and may lie lower. Thresholds of attachment aren't checked against measurements."], "members": [{"member": "e⁻ + TaHCl3 → TaCl3 + H⁻ (X = H)", "note": "The methods disagree on the spin of TaCl3: the triplet is lower in PBE0-D3(BJ), by up to 0.03 eV. The relaxed TaCl3 is taken as the singlet in every method. In ωB97M-V, TaCl3 is a mixture of spins (⟨S²⟩ is 0.43, against 0.00 for a pure singlet), and no energy is corrected for that.", "ωB97M-V": 2.02, "PBE0-D3(BJ)": 2.21, "r²SCAN-D4": 2.13, "B2GP-PLYP-D3(BJ)": 2.27, "CCSD(T)": 2.07}, {"member": "e⁻ + TaMeCl3 → TaCl3 + CH3⁻ (X = Me)", "note": "The methods disagree on the spin of TaCl3: the triplet is lower in PBE0-D3(BJ), by up to 0.03 eV. The relaxed TaCl3 is taken as the singlet in every method. In ωB97M-V, TaCl3 is a mixture of spins (⟨S²⟩ is 0.43, against 0.00 for a pure singlet), and no energy is corrected for that.", "ωB97M-V": 2.74, "PBE0-D3(BJ)": 2.95, "r²SCAN-D4": 2.85, "B2GP-PLYP-D3(BJ)": 2.89, "CCSD(T)": 2.7}, {"member": "e⁻ + TaEtCl3 → TaCl3 + C2H5⁻ (X = Et)", "note": "The methods disagree on the spin of TaCl3: the triplet is lower in PBE0-D3(BJ), by up to 0.03 eV. The relaxed TaCl3 is taken as the singlet in every method. In ωB97M-V, TaCl3 is a mixture of spins (⟨S²⟩ is 0.43, against 0.00 for a pure singlet), and no energy is corrected for that.", "ωB97M-V": 2.89, "PBE0-D3(BJ)": 3.11, "r²SCAN-D4": 3.01, "B2GP-PLYP-D3(BJ)": 3.09, "CCSD(T)": 2.88}, {"member": "e⁻ + TaFCl3 → TaCl3 + F⁻ (X = F)", "note": "The methods disagree on the spin of TaCl3: the triplet is lower in PBE0-D3(BJ), by up to 0.03 eV. The relaxed TaCl3 is taken as the singlet in every method. In ωB97M-V, TaCl3 is a mixture of spins (⟨S²⟩ is 0.43, against 0.00 for a pure singlet), and no energy is corrected for that.", "ωB97M-V": 2.46, "PBE0-D3(BJ)": 2.6, "r²SCAN-D4": 2.68, "B2GP-PLYP-D3(BJ)": 2.51, "CCSD(T)": 2.46}, {"member": "e⁻ + TaCl4 → TaCl3 + Cl⁻ (X = Cl)", "note": "The methods disagree on the spin of TaCl3: the triplet is lower in PBE0-D3(BJ), by up to 0.03 eV. The relaxed TaCl3 is taken as the singlet in every method. In ωB97M-V, TaCl3 is a mixture of spins (⟨S²⟩ is 0.43, against 0.00 for a pure singlet), and no energy is corrected for that.", "ωB97M-V": 0.68, "PBE0-D3(BJ)": 0.89, "r²SCAN-D4": 0.87, "B2GP-PLYP-D3(BJ)": 0.88, "CCSD(T)": 0.74}, {"member": "e⁻ + TaCl3Br → TaCl3 + Br⁻ (X = Br)", "note": "The methods disagree on the spin of TaCl3: the triplet is lower in PBE0-D3(BJ), by up to 0.03 eV. The relaxed TaCl3 is taken as the singlet in every method. In ωB97M-V, TaCl3 is a mixture of spins (⟨S²⟩ is 0.43, against 0.00 for a pure singlet), and no energy is corrected for that.", "ωB97M-V": 0.29, "PBE0-D3(BJ)": 0.5, "r²SCAN-D4": 0.47, "B2GP-PLYP-D3(BJ)": 0.55, "CCSD(T)": 0.34}, {"member": "e⁻ + TaCl3I → TaCl3 + I⁻ (X = I)", "note": "The methods disagree on the spin of TaCl3: the triplet is lower in PBE0-D3(BJ), by up to 0.03 eV. The relaxed TaCl3 is taken as the singlet in every method. In ωB97M-V, TaCl3 is a mixture of spins (⟨S²⟩ is 0.43, against 0.00 for a pure singlet), and no energy is corrected for that.", "ωB97M-V": -0.19, "PBE0-D3(BJ)": 0.06, "r²SCAN-D4": -0.01, "B2GP-PLYP-D3(BJ)": 0.18, "CCSD(T)": -0.12}, {"member": "e⁻ + TaCl3(NH2) → TaCl3 + NH2⁻ (X = NH2, amido)", "note": "The methods disagree on the spin of TaCl3: the triplet is lower in PBE0-D3(BJ), by up to 0.03 eV. The relaxed TaCl3 is taken as the singlet in every method. In ωB97M-V, TaCl3 is a mixture of spins (⟨S²⟩ is 0.43, against 0.00 for a pure singlet), and no energy is corrected for that.", "ωB97M-V": 3.34, "PBE0-D3(BJ)": 3.54, "r²SCAN-D4": 3.45, "B2GP-PLYP-D3(BJ)": 3.46, "CCSD(T)": 3.28}, {"member": "e⁻ + TaCl3(NMe2) → TaCl3 + NMe2⁻ (X = NMe2, dimethylamido)", "note": "The methods disagree on the spin of TaCl3: the triplet is lower in PBE0-D3(BJ), by up to 0.03 eV. The relaxed TaCl3 is taken as the singlet in every method. In ωB97M-V, TaCl3 is a mixture of spins (⟨S²⟩ is 0.43, against 0.00 for a pure singlet), and no energy is corrected for that.", "ωB97M-V": 3.23, "PBE0-D3(BJ)": 3.39, "r²SCAN-D4": 3.28, "B2GP-PLYP-D3(BJ)": 3.49, "CCSD(T)": 3.31}, {"member": "e⁻ + TaCl3(NEtMe) → TaCl3 + NEtMe⁻ (X = NEtMe, ethylmethylamido)", "note": "The methods disagree on the spin of TaCl3: the triplet is lower in PBE0-D3(BJ), by up to 0.03 eV. The relaxed TaCl3 is taken as the singlet in every method. In ωB97M-V, TaCl3 is a mixture of spins (⟨S²⟩ is 0.43, against 0.00 for a pure singlet), and no energy is corrected for that.", "ωB97M-V": 3.16, "PBE0-D3(BJ)": 3.33, "r²SCAN-D4": 3.2, "B2GP-PLYP-D3(BJ)": 3.42}, {"member": "e⁻ + TaCl3(OH) → TaCl3 + OH⁻ (X = OH, hydroxo)", "note": "The methods disagree on the spin of TaCl3: the triplet is lower in PBE0-D3(BJ), by up to 0.03 eV. The relaxed TaCl3 is taken as the singlet in every method. In ωB97M-V, TaCl3 is a mixture of spins (⟨S²⟩ is 0.43, against 0.00 for a pure singlet), and no energy is corrected for that.", "ωB97M-V": 3.1, "PBE0-D3(BJ)": 3.27, "r²SCAN-D4": 3.27, "B2GP-PLYP-D3(BJ)": 3.18, "CCSD(T)": 3.05}, {"member": "e⁻ + TaCl3(OMe) → TaCl3 + OCH3⁻ (X = OMe, methoxo)", "note": "The methods disagree on the spin of TaCl3: the triplet is lower in PBE0-D3(BJ), by up to 0.03 eV. The relaxed TaCl3 is taken as the singlet in every method. In ωB97M-V, TaCl3 is a mixture of spins (⟨S²⟩ is 0.43, against 0.00 for a pure singlet), and no energy is corrected for that.", "ωB97M-V": 2.93, "PBE0-D3(BJ)": 3.05, "r²SCAN-D4": 3.03, "B2GP-PLYP-D3(BJ)": 3.13, "CCSD(T)": 2.98}, {"member": "e⁻ + TaCl3(OEt) → TaCl3 + OEt⁻ (X = OEt, ethoxo)", "note": "The methods disagree on the spin of TaCl3: the triplet is lower in PBE0-D3(BJ), by up to 0.03 eV. The relaxed TaCl3 is taken as the singlet in every method. In ωB97M-V, TaCl3 is a mixture of spins (⟨S²⟩ is 0.43, against 0.00 for a pure singlet), and no energy is corrected for that.", "ωB97M-V": 2.87, "PBE0-D3(BJ)": 2.99, "r²SCAN-D4": 2.95, "B2GP-PLYP-D3(BJ)": 3.06, "CCSD(T)": 2.9}, {"member": "e⁻ + TaCl3(OiPr) → TaCl3 + OiPr⁻ (X = OiPr, isopropoxo)", "note": "The methods disagree on the spin of TaCl3: the triplet is lower in PBE0-D3(BJ), by up to 0.03 eV. The relaxed TaCl3 is taken as the singlet in every method. In ωB97M-V, TaCl3 is a mixture of spins (⟨S²⟩ is 0.43, against 0.00 for a pure singlet), and no energy is corrected for that.", "ωB97M-V": 2.82, "PBE0-D3(BJ)": 2.95, "r²SCAN-D4": 2.9, "B2GP-PLYP-D3(BJ)": 3.02}, {"member": "e⁻ + TaCl3(OtBu) → TaCl3 + OtBu⁻ (X = OtBu, tert-butoxo)", "note": "The methods disagree on the spin of TaCl3: the triplet is lower in PBE0-D3(BJ), by up to 0.03 eV. The relaxed TaCl3 is taken as the singlet in every method. In ωB97M-V, TaCl3 is a mixture of spins (⟨S²⟩ is 0.43, against 0.00 for a pure singlet), and no energy is corrected for that.", "ωB97M-V": 2.84, "PBE0-D3(BJ)": 2.99, "r²SCAN-D4": 2.93, "B2GP-PLYP-D3(BJ)": 3.06}], "agreement": {"margin": 0.05, "all methods": {"on_each_member's_sign": {"agree": 14, "disagree": 1}, "on_each_pair's_order": {"agree": 91, "disagree": 2, "too_close_to_tell": 12}}, "PBE0-D3(BJ) against ωB97M-V": {"on_each_member's_sign": {"agree": 14, "disagree": 1}, "on_each_pair's_order": {"agree": 96, "disagree": 0, "too_close_to_tell": 9}, "mean_difference": 0.177, "mean_absolute_difference_as_percent_of_the_mean_size": 7.5, "mean_absolute_difference_in_changes_between_members_as_percent_of_their_mean_size": 4.1}, "r²SCAN-D4 against ωB97M-V": {"on_each_member's_sign": {"agree": 14, "disagree": 0, "too_close_to_tell": 1}, "on_each_pair's_order": {"agree": 96, "disagree": 1, "too_close_to_tell": 8}, "mean_difference": 0.122, "mean_absolute_difference_as_percent_of_the_mean_size": 5.1, "mean_absolute_difference_in_changes_between_members_as_percent_of_their_mean_size": 5.4}, "B2GP-PLYP-D3(BJ) against ωB97M-V": {"on_each_member's_sign": {"agree": 14, "disagree": 1}, "on_each_pair's_order": {"agree": 96, "disagree": 0, "too_close_to_tell": 9}, "mean_difference": 0.201, "mean_absolute_difference_as_percent_of_the_mean_size": 8.5, "mean_absolute_difference_in_changes_between_members_as_percent_of_their_mean_size": 7.7}, "CCSD(T) against ωB97M-V": {"on_each_member's_sign": {"agree": 12, "disagree": 0}, "on_each_pair's_order": {"agree": 63, "disagree": 0, "too_close_to_tell": 3}, "mean_difference": 0.0192, "mean_absolute_difference_as_percent_of_the_mean_size": 2.1, "mean_absolute_difference_in_changes_between_members_as_percent_of_their_mean_size": 4.3}}}, {"quantity": "the threshold at 0 K of dissociative ionisation, in eV", "methods_and_checks": ["A threshold is the least energy that an electron has to bring for the parts at rest, with no barrier or resonance calculated, and a negative one means that the step gives out energy. Single points in PySCF, in a triple-zeta basis with diffuse functions (quadruple zeta for CCSD(T)), on ωB97X-D3(BJ) structures, with a shared spin–orbit shift and, unless the value is vertical, zero-point energy. A member may never have been made. Each ion has the lowest form that any start reached. Other isomers weren't searched for, and may lie lower. The check that follows covers only the members that are marked as within it. On 16 measured thresholds of dissociative ionisation (of halomethanes, three hydrides and three carbonyls), ωB97M-V is off by a mean of 0.25 eV (2.1%), which passes the limit of 3% that was set beforehand, as do its trends."], "members": [{"member": "e⁻ + TaHCl3 → TaCl3⁺ + H + 2 e⁻ (X = H)", "ωB97M-V": 10.48, "PBE0-D3(BJ)": 10.31, "r²SCAN-D4": 10.29, "B2GP-PLYP-D3(BJ)": 10.28, "CCSD(T)": 10.38}, {"member": "e⁻ + TaMeCl3 → TaCl3⁺ + CH3 + 2 e⁻ (X = Me)", "ωB97M-V": 10.49, "PBE0-D3(BJ)": 10.39, "r²SCAN-D4": 10.21, "B2GP-PLYP-D3(BJ)": 10.34, "CCSD(T)": 10.35}, {"member": "e⁻ + TaEtCl3 → TaCl3⁺ + C2H5 + 2 e⁻ (X = Et)", "ωB97M-V": 10.34, "PBE0-D3(BJ)": 10.24, "r²SCAN-D4": 10.06, "B2GP-PLYP-D3(BJ)": 10.25, "CCSD(T)": 10.25}, {"member": "e⁻ + TaFCl3 → TaCl3⁺ + F + 2 e⁻ (X = F)", "ωB97M-V": 13.49, "PBE0-D3(BJ)": 13.33, "r²SCAN-D4": 13.45, "B2GP-PLYP-D3(BJ)": 13.36, "CCSD(T)": 13.39}, {"member": "e⁻ + TaCl4 → TaCl3⁺ + Cl + 2 e⁻ (X = Cl)", "ωB97M-V": 11.96, "PBE0-D3(BJ)": 11.92, "r²SCAN-D4": 11.92, "B2GP-PLYP-D3(BJ)": 11.89, "CCSD(T)": 11.85}, {"member": "e⁻ + TaCl3Br → TaCl3⁺ + Br + 2 e⁻ (X = Br)", "ωB97M-V": 11.21, "PBE0-D3(BJ)": 11.28, "r²SCAN-D4": 11.28, "B2GP-PLYP-D3(BJ)": 11.28, "CCSD(T)": 11.19}, {"member": "e⁻ + TaCl3I → TaCl3⁺ + I + 2 e⁻ (X = I)", "ωB97M-V": 10.43, "PBE0-D3(BJ)": 10.55, "r²SCAN-D4": 10.48, "B2GP-PLYP-D3(BJ)": 10.59, "CCSD(T)": 10.42}, {"member": "e⁻ + TaCl3(NH2) → TaCl3⁺ + NH2 + 2 e⁻ (X = NH2, amido)", "ωB97M-V": 11.7, "PBE0-D3(BJ)": 11.6, "r²SCAN-D4": 11.46, "B2GP-PLYP-D3(BJ)": 11.61, "CCSD(T)": 11.6}, {"member": "e⁻ + TaCl3(NMe2) → TaCl3⁺ + NMe2 + 2 e⁻ (X = NMe2, dimethylamido)", "ωB97M-V": 11.39, "PBE0-D3(BJ)": 11.31, "r²SCAN-D4": 11.16, "B2GP-PLYP-D3(BJ)": 11.45, "CCSD(T)": 11.41}, {"member": "e⁻ + TaCl3(NEtMe) → TaCl3⁺ + NEtMe + 2 e⁻ (X = NEtMe, ethylmethylamido)", "ωB97M-V": 11.42, "PBE0-D3(BJ)": 11.34, "r²SCAN-D4": 11.19, "B2GP-PLYP-D3(BJ)": 11.5}, {"member": "e⁻ + TaCl3(OH) → TaCl3⁺ + OH + 2 e⁻ (X = OH, hydroxo)", "ωB97M-V": 12.5, "PBE0-D3(BJ)": 12.36, "r²SCAN-D4": 12.37, "B2GP-PLYP-D3(BJ)": 12.42, "CCSD(T)": 12.42}, {"member": "e⁻ + TaCl3(OMe) → TaCl3⁺ + OCH3 + 2 e⁻ (X = OMe, methoxo)", "ωB97M-V": 12.08, "PBE0-D3(BJ)": 11.94, "r²SCAN-D4": 11.91, "B2GP-PLYP-D3(BJ)": 12.13, "CCSD(T)": 12.11}, {"member": "e⁻ + TaCl3(OEt) → TaCl3⁺ + OEt + 2 e⁻ (X = OEt, ethoxo)", "note": "OEt keeps 1 imaginary mode, of up to 64i cm⁻¹, which pushing the atoms that way didn't remove.", "ωB97M-V": 12.11, "PBE0-D3(BJ)": 11.96, "r²SCAN-D4": 11.93, "B2GP-PLYP-D3(BJ)": 12.17, "CCSD(T)": 12.15}, {"member": "e⁻ + TaCl3(OiPr) → TaCl3⁺ + OiPr + 2 e⁻ (X = OiPr, isopropoxo)", "ωB97M-V": 12.24, "PBE0-D3(BJ)": 12.09, "r²SCAN-D4": 12.06, "B2GP-PLYP-D3(BJ)": 12.3}, {"member": "e⁻ + TaCl3(OtBu) → TaCl3⁺ + OtBu + 2 e⁻ (X = OtBu, tert-butoxo)", "ωB97M-V": 12.31, "PBE0-D3(BJ)": 12.17, "r²SCAN-D4": 12.12, "B2GP-PLYP-D3(BJ)": 12.39}], "agreement": {"margin": 0.05, "all methods": {"on_each_member's_sign": {"agree": 15, "disagree": 0}, "on_each_pair's_order": {"agree": 94, "disagree": 4, "too_close_to_tell": 7}}, "PBE0-D3(BJ) against ωB97M-V": {"on_each_member's_sign": {"agree": 15, "disagree": 0}, "on_each_pair's_order": {"agree": 97, "disagree": 1, "too_close_to_tell": 7}, "mean_difference": -0.0907, "mean_absolute_difference_as_percent_of_the_mean_size": 1.0, "mean_absolute_difference_in_changes_between_members_as_percent_of_their_mean_size": 8.2}, "r²SCAN-D4 against ωB97M-V": {"on_each_member's_sign": {"agree": 15, "disagree": 0}, "on_each_pair's_order": {"agree": 96, "disagree": 3, "too_close_to_tell": 6}, "mean_difference": -0.151, "mean_absolute_difference_as_percent_of_the_mean_size": 1.4, "mean_absolute_difference_in_changes_between_members_as_percent_of_their_mean_size": 11.8}, "B2GP-PLYP-D3(BJ) against ωB97M-V": {"on_each_member's_sign": {"agree": 15, "disagree": 0}, "on_each_pair's_order": {"agree": 98, "disagree": 1, "too_close_to_tell": 6}, "mean_difference": -0.0127, "mean_absolute_difference_as_percent_of_the_mean_size": 0.8, "mean_absolute_difference_in_changes_between_members_as_percent_of_their_mean_size": 11.7}, "CCSD(T) against ωB97M-V": {"on_each_member's_sign": {"agree": 12, "disagree": 0}, "on_each_pair's_order": {"agree": 62, "disagree": 1, "too_close_to_tell": 3}, "mean_difference": -0.055, "mean_absolute_difference_as_percent_of_the_mean_size": 0.6, "mean_absolute_difference_in_changes_between_members_as_percent_of_their_mean_size": 6.4}}}, {"quantity": "the threshold at 0 K of dissociative attachment, with the electron on what remains, in eV", "methods_and_checks": ["A threshold is the least energy that an electron has to bring for the parts at rest, with no barrier or resonance calculated, and a negative one means that the step gives out energy. Single points in PySCF, in a triple-zeta basis with diffuse functions (quadruple zeta for CCSD(T)), on ωB97X-D3(BJ) structures, with a shared spin–orbit shift and, unless the value is vertical, zero-point energy. A member may never have been made. Each ion has the lowest form that any start reached. Other isomers weren't searched for, and may lie lower. Thresholds of attachment aren't checked against measurements."], "members": [{"member": "e⁻ + TaHCl3 → TaCl3⁻ + H (X = H)", "note": "The doublet of TaCl3⁻ lies too close to its quartet to be sure of its spin.", "ωB97M-V": 1.52, "PBE0-D3(BJ)": 1.38, "r²SCAN-D4": 1.52, "B2GP-PLYP-D3(BJ)": 1.54, "CCSD(T)": 1.49}, {"member": "e⁻ + TaMeCl3 → TaCl3⁻ + CH3 (X = Me)", "note": "The doublet of TaCl3⁻ lies too close to its quartet to be sure of its spin.", "ωB97M-V": 1.52, "PBE0-D3(BJ)": 1.46, "r²SCAN-D4": 1.44, "B2GP-PLYP-D3(BJ)": 1.6, "CCSD(T)": 1.45}, {"member": "e⁻ + TaEtCl3 → TaCl3⁻ + C2H5 (X = Et)", "note": "The doublet of TaCl3⁻ lies too close to its quartet to be sure of its spin.", "ωB97M-V": 1.38, "PBE0-D3(BJ)": 1.31, "r²SCAN-D4": 1.29, "B2GP-PLYP-D3(BJ)": 1.51, "CCSD(T)": 1.35}, {"member": "e⁻ + TaFCl3 → TaCl3⁻ + F (X = F)", "note": "The doublet of TaCl3⁻ lies too close to its quartet to be sure of its spin.", "ωB97M-V": 4.53, "PBE0-D3(BJ)": 4.4, "r²SCAN-D4": 4.68, "B2GP-PLYP-D3(BJ)": 4.62, "CCSD(T)": 4.5}, {"member": "e⁻ + TaCl4 → TaCl3⁻ + Cl (X = Cl)", "note": "The doublet of TaCl3⁻ lies too close to its quartet to be sure of its spin.", "ωB97M-V": 3.0, "PBE0-D3(BJ)": 2.99, "r²SCAN-D4": 3.15, "B2GP-PLYP-D3(BJ)": 3.15, "CCSD(T)": 2.96}, {"member": "e⁻ + TaCl3Br → TaCl3⁻ + Br (X = Br)", "note": "The doublet of TaCl3⁻ lies too close to its quartet to be sure of its spin.", "ωB97M-V": 2.25, "PBE0-D3(BJ)": 2.35, "r²SCAN-D4": 2.51, "B2GP-PLYP-D3(BJ)": 2.54, "CCSD(T)": 2.29}, {"member": "e⁻ + TaCl3I → TaCl3⁻ + I (X = I)", "note": "The doublet of TaCl3⁻ lies too close to its quartet to be sure of its spin.", "ωB97M-V": 1.47, "PBE0-D3(BJ)": 1.61, "r²SCAN-D4": 1.71, "B2GP-PLYP-D3(BJ)": 1.85, "CCSD(T)": 1.52}, {"member": "e⁻ + TaCl3(NH2) → TaCl3⁻ + NH2 (X = NH2, amido)", "note": "The doublet of TaCl3⁻ lies too close to its quartet to be sure of its spin.", "ωB97M-V": 2.74, "PBE0-D3(BJ)": 2.67, "r²SCAN-D4": 2.7, "B2GP-PLYP-D3(BJ)": 2.87, "CCSD(T)": 2.7}, {"member": "e⁻ + TaCl3(NMe2) → TaCl3⁻ + NMe2 (X = NMe2, dimethylamido)", "note": "The doublet of TaCl3⁻ lies too close to its quartet to be sure of its spin.", "ωB97M-V": 2.43, "PBE0-D3(BJ)": 2.38, "r²SCAN-D4": 2.39, "B2GP-PLYP-D3(BJ)": 2.71, "CCSD(T)": 2.52}, {"member": "e⁻ + TaCl3(NEtMe) → TaCl3⁻ + NEtMe (X = NEtMe, ethylmethylamido)", "note": "The doublet of TaCl3⁻ lies too close to its quartet to be sure of its spin.", "ωB97M-V": 2.46, "PBE0-D3(BJ)": 2.41, "r²SCAN-D4": 2.42, "B2GP-PLYP-D3(BJ)": 2.75}, {"member": "e⁻ + TaCl3(OH) → TaCl3⁻ + OH (X = OH, hydroxo)", "note": "The doublet of TaCl3⁻ lies too close to its quartet to be sure of its spin.", "ωB97M-V": 3.54, "PBE0-D3(BJ)": 3.43, "r²SCAN-D4": 3.6, "B2GP-PLYP-D3(BJ)": 3.68, "CCSD(T)": 3.52}, {"member": "e⁻ + TaCl3(OMe) → TaCl3⁻ + OCH3 (X = OMe, methoxo)", "note": "The doublet of TaCl3⁻ lies too close to its quartet to be sure of its spin.", "ωB97M-V": 3.12, "PBE0-D3(BJ)": 3.01, "r²SCAN-D4": 3.14, "B2GP-PLYP-D3(BJ)": 3.39, "CCSD(T)": 3.21}, {"member": "e⁻ + TaCl3(OEt) → TaCl3⁻ + OEt (X = OEt, ethoxo)", "note": "The doublet of TaCl3⁻ lies too close to its quartet to be sure of its spin. OEt keeps 1 imaginary mode, of up to 64i cm⁻¹, which pushing the atoms that way didn't remove.", "ωB97M-V": 3.15, "PBE0-D3(BJ)": 3.03, "r²SCAN-D4": 3.16, "B2GP-PLYP-D3(BJ)": 3.43, "CCSD(T)": 3.25}, {"member": "e⁻ + TaCl3(OiPr) → TaCl3⁻ + OiPr (X = OiPr, isopropoxo)", "note": "The doublet of TaCl3⁻ lies too close to its quartet to be sure of its spin.", "ωB97M-V": 3.27, "PBE0-D3(BJ)": 3.16, "r²SCAN-D4": 3.29, "B2GP-PLYP-D3(BJ)": 3.56}, {"member": "e⁻ + TaCl3(OtBu) → TaCl3⁻ + OtBu (X = OtBu, tert-butoxo)", "note": "The doublet of TaCl3⁻ lies too close to its quartet to be sure of its spin.", "ωB97M-V": 3.35, "PBE0-D3(BJ)": 3.23, "r²SCAN-D4": 3.35, "B2GP-PLYP-D3(BJ)": 3.65}], "agreement": {"margin": 0.05, "all methods": {"on_each_member's_sign": {"agree": 15, "disagree": 0}, "on_each_pair's_order": {"agree": 94, "disagree": 3, "too_close_to_tell": 8}}, "PBE0-D3(BJ) against ωB97M-V": {"on_each_member's_sign": {"agree": 15, "disagree": 0}, "on_each_pair's_order": {"agree": 97, "disagree": 0, "too_close_to_tell": 8}, "mean_difference": -0.0607, "mean_absolute_difference_as_percent_of_the_mean_size": 3.5, "mean_absolute_difference_in_changes_between_members_as_percent_of_their_mean_size": 8.1}, "r²SCAN-D4 against ωB97M-V": {"on_each_member's_sign": {"agree": 15, "disagree": 0}, "on_each_pair's_order": {"agree": 96, "disagree": 2, "too_close_to_tell": 7}, "mean_difference": 0.0413, "mean_absolute_difference_as_percent_of_the_mean_size": 3.0, "mean_absolute_difference_in_changes_between_members_as_percent_of_their_mean_size": 11.7}, "B2GP-PLYP-D3(BJ) against ωB97M-V": {"on_each_member's_sign": {"agree": 15, "disagree": 0}, "on_each_pair's_order": {"agree": 98, "disagree": 0, "too_close_to_tell": 7}, "mean_difference": 0.208, "mean_absolute_difference_as_percent_of_the_mean_size": 7.9, "mean_absolute_difference_in_changes_between_members_as_percent_of_their_mean_size": 11.5}, "CCSD(T) against ωB97M-V": {"on_each_member's_sign": {"agree": 12, "disagree": 0}, "on_each_pair's_order": {"agree": 62, "disagree": 0, "too_close_to_tell": 4}, "mean_difference": 0.00917, "mean_absolute_difference_as_percent_of_the_mean_size": 2.1, "mean_absolute_difference_in_changes_between_members_as_percent_of_their_mean_size": 6.1}}}]}